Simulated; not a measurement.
{"formula": "La2FeAlO6", "space_group": "R-3", "property": "altermagnetism and spin splitting", "method": {"name": "r²SCAN+U (U = 2.5 eV on Fe)", "program": "dft", "known_error": "Its classing of a given order agreed with a second analysis for all 137 antiferromagnets in our tests, so it is as sure as the calculated order and structure."}, "notes": ["These values belong to the calculated collinear order, which may well not be the real one, and another order would have others.", "The remaining notes are on the crystal's structure and ground state.", "In our tests on oxides, the gap in r²SCAN with a U missed measured ones by 0.5 eV on average, and was about as often too wide as too narrow.", "r²SCAN+U can choose the wrong magnetic order, or give one to a crystal that really has none."], "values": {"is_altermagnet": false, "largest_spin_moment_within_a_sphere_μB": 4.0}, "structure": {"cell": {"a": 5.491, "c": 13.294}, "sites": [["La", "6c", 0, 0, 0.2504], ["Fe", "3a", 0, 0, 0], ["Al", "3b", 0, 0, 0.5], ["O", "18f", 0.01, 0.4496, 0.2481]], "relaxed_in": "r²SCAN+U (U = 2.5 eV on Fe)", "starting_structure": "a calculated one, made by putting other elements into a structure from the Materials Project or the Crystallography Open Database and relaxing it with the learned potential PET-OMat"}, "ground_state": {"method": "r²SCAN+U", "program": "dft", "energy_above_hull_meV_per_atom": 21, "magnetic_order": "antiferromagnetic"}, "notes_on_the_results": {"notes": ["In the calculated order, spins are opposed in 2/3 of the Fe–Fe pairs at 5.45 Å and in 2/3 at 5.49 Å. The real crystal's pattern can be another.", "It isn't an altermagnet, since a translation takes one spin's atoms to the other's, which makes the two spins' bands the same at every k-point. None of the orders that were searched is one."]}}